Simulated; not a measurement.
{"formula": "TiP2S6", "space_group": "Fdd2", "property": "Bader charges", "method": {"name": "r²SCAN+rVV10, with Bader's analysis of the density", "program": "our DFT code", "known_error": "In our tests on over 100 crystals, our DFT code's and VASP's mean charges of an element differed by 0.01 e in the median, and by about 0.3 e at most, in perchlorates, where our DFT code's match a calculation with all the electrons."}, "notes": ["A Bader charge is not an oxidation state: in a salt it's usually smaller, and in an alloy it also counts how the atoms share the space.", "Our own script averages the atoms' charges, and gives any maximum of the density on a bond between two like atoms of a non-metal or metalloid to those atoms.", "The remaining notes are on the crystal's structure and ground state.", "The gap in r²SCAN+rVV10 is typically 20 to 30% too narrow, by our tests."], "caution": "The crystal's structure or ground state is in some doubt; see the notes after the results.", "values": {"mean_charges_e": {"Ti": 1.88, "P": 1.36, "S": -0.77}, "mean_basin_volumes_Å3": {"Ti": 9.0, "P": 10.7, "S": 31.8}}, "structure": {"cell": {"a": 7.629, "b": 11.147, "c": 21.025}, "sites": [["Ti", "8a", 0, 0, 0], ["P", "16b", 0.112, 0.0626, 0.1625], ["S", "16b", 0.013, 0.23, 0.1722], ["S", "16b", 0.0182, 0.2178, 0.9879], ["S", "16b", 0.0182, 0.2713, 0.329]], "relaxed_in": "r²SCAN+rVV10", "starting_structure": "a calculated one from the Materials Project"}, "ground_state": {"method": "r²SCAN+rVV10", "program": "our DFT code", "energy_above_hull_meV_per_atom": 0, "magnetic_order": "none"}, "notes_on_the_results": {"notes": ["The remaining notes are on the crystal's structure and ground state.", "The crystal's relaxation began in space group P1 with 18 atoms in the primitive cell, and ended within 0.03 Å of the higher symmetry of space group Fdd2.", "Learned potentials relaxed some other structures of this formula and put them higher, and DFT didn't calculate them, so one may still be lower."]}, "run_times": {"this_property": ["Our DFT code, r²SCAN+rVV10 single point with Bader charges (18 atoms, 100 k-points): 30 s on 16 vCPUs (AMD EPYC)."]}}